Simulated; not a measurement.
{"film": "amorphous In–Ga oxide (In:Ga = 1:2)", "defect": "one added H", "series": "Added H atoms in amorphous In–Ga oxide (In:Ga = 1:2), from site to site", "method": "Plane-wave PAW DFT in our DFT code, at the one k-point (¼, ¼, ¼) and at the film's own fixed lattice. r²SCAN found the structures, with the middle of a smooth cutoff at 330 eV in the searches and then at 540 eV. HSE06, DD-PBE0 and HISS are single points at those structures, at 510 eV. DD-PBE0 has 1/ε∞ = 0.284 of exact exchange, by the film's calculated ε∞, and HISS is a double range-separated hybrid. An even number of electrons was relaxed without spin, and then tested for a lower magnetic state in r²SCAN, but in the hybrids only at saddles with a narrow gap. \"HSE06, relaxed\" is no single point, but has each structure converged again in HSE06. At each charge DFT relaxed starting structures about the site, and for a full shell that stayed there a learned potential proposed more. The lowest form at the site was taken, which needn't be the lowest in the cell. Where hops were searched, it then settled, step by step, into any lower minimum that it reaches with its electrons kept, either over less than 0.2 eV or, if that minimum is no hop away, by a way no higher than its lowest hop. Values are for the settled form unless they say otherwise. H was searched throughout one sphere, of radius 3.5 Å about an O, so its forms lie at different places. At +1 it's a hydroxyl. At −1 it was searched as H⁻ on metal, and separately as a hydroxyl beside two electrons that metals trap within 4.2 Å of the H, and a level takes the lower of those in each method unless it says otherwise. That second search mostly began by drawing two metals together as the O between them made way. It had no learned potential, hops or settling, so how fast its form arises is unknown, and charge 0 wasn't started from it. A formation energy has the Fermi level at the conduction edge, counts O from ½O₂ and H from ½H₂ at rest, and has Kumagai and Oba's correction for a charge's images. A level (q/q′) is the Fermi level at which those charges tie. Levels are counted from the same method's conduction edge in the perfect cell, with its atoms at rest, so a negative one is in the gap and a positive one in the band. That edge is at Γ, from a 2×2×2 mesh. Electrons that spread over more than a quarter of the atoms are the band's, and give no value. Atoms' shares and charges, lengths and harmonic wavenumbers are r²SCAN's. A free energy adds the ideal gas and three modes for each atom that comes or goes, and no other change in the film's vibrations or edges. To see whether the glass itself had relaxed, each full shell's form was undone, with any missing O put back in the best of up to 25 holes. A form one hop away wasn't, and may include such a gain. It's the end of one of the lowest few hops, and others may end lower. In, Ga and Zn count as bonded to O within 2.65, 2.35 and 2.5 Å, and to H within 2.45, 2.2 and 2.25. A bond to O is broken or made if it passes that by 0.15 Å on both sides. Coordinates are in Å from the O, the vacant site, the H or the middle of two H.", "film's_making": "The film is modelled by 8 cubic, periodic and stoichiometric cells of 180 atoms, with no surface and no hydrogen of their own. A learned potential cooled each from a melt, at 10 K/ps from 1,900 to 700 K, at no pressure. r²SCAN relaxed the cells to zero pressure, though a cube keeps a shear stress of about 1 GPa, and aged them: it put a vacancy (neutral, and +2) or a proton at each O, or a hydride beside each metal atom, relaxed, undid that and relaxed again, and kept any form that was over 0.04 eV lower with no O–O or metal–metal bond. A wider search can still find lower ones. A sputtered or ALD film isn't made so, and its structure may differ.", "known_errors": "At 34 sites r²SCAN's search was repeated with twice the effort and another seed. Of their 60 forms, 49 kept their energy within 0.05 eV. Seven came out lower, by up to 0.4 eV (about 30% of r²SCAN's gap), and four higher, by up to 0.75. Forms in five compositions were relaxed again in cells eight times as large, in r²SCAN at the lower cutoff and with no new search. Some bare vacancies then gave their electrons to the band, and fell by 0.4 to 1.5 eV (30% of r²SCAN's gap or more), so the small cell can hold forms that a film wouldn't. They were all three neutral ones whose filled level lay within 0.3 eV of the conduction edge, three of 13 from there to 0.7, and seven of nine at +1 within 0.6, but none of 13 deeper forms. With electrons kept at the defect, 39 levels moved by 0.05 eV (root mean square; 4% of that gap), and 81 formation energies by 0.06, but 20 others, in which more than five atoms move over 0.5 Å, by 0.18 (15%). At the same structures, 16 r²SCAN levels differed in VASP by 0.04 eV, and 40 formation energies by 0.07 (root mean squares; 3 and 5% of the gap). From each method's conduction edge, 29 levels lay on average 0.57 eV higher in r²SCAN than in the RPA with G₀W₀'s edge, and 0.40 higher in HSE06 (19 and 14% of G₀W₀'s gap). DD-PBE0's and HISS's differed from the RPA's by 2 and 5% of it (root mean squares), though their gaps are 17% wider. Those tests were made before the hydroxyl was searched at −1. With about twice the starts its energy stayed within 0.05 eV at 17 of 24 sites, fell at six, by up to 0.3 eV (about 25% of r²SCAN's gap), and rose at one, by 0.4. A site then also starts from the whole cell's other minima, which lowered about one in eight, by a median of 0.3 eV and up to 1.2. Others may be missed by as much. In cells eight times as large, 20 forms with two electrons trapped beside one H were relaxed again too. Five of the nine whose filled level lay over r²SCAN's conduction edge or within 0.3 eV of it gave them to the band, but none of 11 deeper ones. With their electrons kept, their levels moved by 0.05 eV (root mean square; 3% of r²SCAN's gap). With the hydroxyl, 13 r²SCAN levels differed in VASP by 0.02 eV (2% of the gap), and 11 lay on average 0.57 eV over the RPA's, HSE06's 0.36 over, DD-PBE0's 0.04 under and HISS's 0.06 over (19, 12, 1 and 2% of G₀W₀'s gap). The correction for images puts its whole charge at the H, which by a model of two point charges lowers its level by about 0.02 eV.", "lab_check": "We found no measured thermodynamic level or formation energy of this defect in an amorphous film, so those and their trends with composition are unchecked. r²SCAN and HSE06 make H a shallow donor in crystalline ZnO, In₂O₃ and β-Ga₂O₃, as H or muonium is observed to be, while DD-PBE0 and HISS put its (+1/−1) level 0.3 eV under β-Ga₂O₃'s conduction edge. In dense amorphous InGaZnO₄ each method makes the lowest H⁺ stabler than the lowest H⁻ up to the conduction edge, in all eight cells, and in HSE06 no neutral atom was stable at any of 58 sites, as measured carriers and muons imply. A hydroxyl beside two trapped electrons, which was searched after that check, is stabler than the cell's lowest H⁺ at the edge in one of them in DD-PBE0 and HISS, and in none in r²SCAN or HSE06. With no bar set, H⁻'s filled level there (at the 50 or so sites where it stood out from the valence band) was on average 27% shallower in HSE06 than a measured state that grows with H but may be OH's, and 3 to 6% deeper in HISS and DD-PBE0. Five of hydrogen's harmonic wavenumbers in crystalline ZnO and In₂O₃ were 5.3% from measured ones in r²SCAN (root mean square, with the stretches' anharmonicity taken out), which just misses our bar of 5%. HSE06's gap of amorphous InGaZnO₄ is 21% under measured ones, and DD-PBE0's and HISS's are 8 to 9% over.", "cell": {"atoms": "In24 Ga48 O108", "side_Å": 13.18, "film's_density_g/cm³": 5.82}, "site": "cell 8, site 95, an O that was chosen at random, apart from its cell's others", "cell's_gap_eV": {"r²SCAN": 1.74, "HSE06": 2.8, "DD-PBE0": 3.84, "HISS": 3.78, "HSE06, relaxed": 2.84}, "calculated_static_permittivity_in_the_correction": 12.8, "charges": [{"charge": "+1", "starting_structures": "53, of which 16 went to another place or bonding", "hydrogen_is": "a hydroxyl", "hydrogen": [{"nearest_O_Å": 0.973, "next_O_Å": 2.23, "between_those_O_Å": 3.05, "nearest_O's_metals": "Ga at 1.86 Å (5 O), In at 2.28 Å (5 O)", "Bader_charge_e": 0.61}], "from_the_chosen_site_Å": 1.01, "film's_change": {"furthest_move": "In by 1.30 Å", "move_over_0.5_Å": "1 In", "bonds_broken": "1 In–O", "bonds_made": "2 In–O"}, "atoms_within_3.5_Å_xyz": "H 0.00 0.00 0.00; O 0.49 -0.31 -0.78; O -0.80 -0.73 1.95; O -1.85 1.38 0.86; Ga 0.11 0.45 -2.44; O 0.94 2.40 1.11; In -2.46 -1.29 0.66; In 2.29 -1.68 -0.44; Ga 2.46 1.64 0.44; O -0.07 2.43 -1.81; O -2.97 -0.07 -0.94; O -1.45 -2.75 -0.55; O 3.08 -0.11 0.70; Ga 0.48 -1.93 2.48; In -0.85 3.07 0.18; O 1.30 -2.74 1.01; Ga -1.77 0.78 2.64; O 2.67 1.81 -1.34", "H's_wavenumbers_cm⁻¹": [3602, 948, 610], "formation_energy_eV": {"r²SCAN": -0.44, "HSE06": -0.21, "DD-PBE0": 0.23, "HISS": 0.19}, "of_which_the_images'_correction_in_r²SCAN_eV": 0.1, "to_add_for_a_free_energy_eV": {"for its H, against 0.05 bar of H₂": {"100 °C": 0.43, "250 °C": 0.56}}}, {"charge": "0", "searched_without": "any start from the hydroxyl beside trapped electrons, which with one electron may be a form too, and the lowest", "starting_structures": "2, of which 2 gave electrons to the conduction band", "no_form": "r²SCAN found none here, and the hybrids weren't tried."}, {"charge": "−1", "searched_as": "H⁻ on metal", "starting_structures": "45, of which 6 went to another place or bonding and 12 gave electrons to the conduction band", "hydrogen_is": "H on metal", "hydrogen": [{"nearest_O_Å": 2.323, "its_metals": "Ga at 1.62 Å (5 O), In at 2.07 Å (5 O)", "Bader_charge_e": -0.48}], "from_the_chosen_site_Å": 2.11, "film's_change": {"furthest_move": "O by 0.58 Å", "move_over_0.5_Å": "2 O", "bonds_made": "1 In–O and 1 Ga–O"}, "atoms_within_3.5_Å_xyz": "H 0.00 0.00 0.00; Ga 1.53 0.22 -0.48; In 0.11 -0.69 1.95; O -1.91 -0.32 1.29; O 0.13 1.21 -2.04; O 2.10 -0.33 1.25; O 1.47 -1.62 -1.36; O -1.39 -1.97 -1.28; Ga -2.58 -0.91 -0.29; O 1.31 2.44 0.08; Ga 0.16 -2.71 -0.60; Ga -0.33 2.65 -0.92; In -0.84 -0.48 -2.79; O -0.05 -2.72 1.22; O -0.47 1.28 2.71; Ga -2.13 1.49 1.71; O -1.27 2.78 0.65; O 2.83 0.89 -1.62; O -2.88 0.13 -1.85", "H's_wavenumbers_cm⁻¹": [1739, 1130, 713], "highest_filled_Kohn–Sham_level_with_over_8%_on_H,_where_near_or_over_the_valence_edge_eV": {"r²SCAN": -1.44, "HSE06": -2.34, "DD-PBE0": -3.35, "HISS": -3.2, "HSE06, relaxed": -2.42}, "formation_energy_eV": {"r²SCAN": 1.42, "HSE06": 1.29, "DD-PBE0": 0.86, "HISS": 1.01, "HSE06, relaxed": 1.25}, "of_which_the_images'_correction_in_r²SCAN_eV": 0.1, "to_add_for_a_free_energy_eV": {"for its H, against 0.05 bar of H₂": {"100 °C": 0.34}}}, {"charge": "−1", "searched_as": "a hydroxyl beside two trapped electrons", "starting_structures": "94, of which 29 gave electrons to the conduction band, 34 went to another place or bonding and 3 trapped their charge elsewhere in the film. The structure given was relaxed from a minimum of another search in this cell", "hydrogen_is": "a hydroxyl", "hydrogen": [{"nearest_O_Å": 0.973, "next_O_Å": 2.22, "between_those_O_Å": 3.16, "nearest_O's_metals": "Ga at 1.87 Å (5 O), In at 2.38 Å (6 O)", "Bader_charge_e": 0.59}], "trapped_electrons": {"of_the_highest_filled_level": "In with 4 O has 22% (and gains 0.60 e), In with 4 O has 21% (and gains 0.51 e)", "closest_of_those_metals": "In–In at 2.94 Å, against 3.86 in the perfect film"}, "from_the_chosen_site_Å": 1.22, "film's_change": {"furthest_move": "O by 1.94 Å", "move_over_0.5_Å": "2 O, 2 In and 1 Ga", "bonds_broken": "2 In–O and 1 Ga–O", "bonds_made": "3 In–O"}, "atoms_within_3.5_Å_xyz": "H 0.00 0.00 0.00; O -0.08 -0.74 -0.63; O 0.72 1.79 1.09; O -0.70 -0.98 2.09; Ga -0.14 -0.17 -2.40; O -2.08 0.86 0.90; In -2.04 -1.45 0.54; Ga 2.30 1.06 0.46; O -0.27 1.95 -1.79; In -1.07 2.57 0.20; O 2.48 1.25 -1.32; O 2.95 -0.69 0.63; In 1.94 -2.50 0.08; Ga -1.97 0.26 2.76; O -3.24 -0.59 -0.92", "H's_wavenumbers_cm⁻¹": [3604, 931, 806], "trapped_electrons'_Kohn–Sham_level_eV": {"r²SCAN": -0.72, "HSE06": -1.33, "DD-PBE0": -2.23, "HISS": -1.82, "HSE06, relaxed": -1.39}, "formation_energy_eV": {"r²SCAN": 0.84, "HSE06": 0.67, "DD-PBE0": 0.26, "HISS": 0.5, "HSE06, relaxed": 0.63}, "of_which_the_images'_correction_in_r²SCAN_eV": 0.11, "to_add_for_a_free_energy_eV": {"for its H, against 0.05 bar of H₂": {"100 °C": 0.45}}, "relaxed_at_+1,_in_r²SCAN_at_the_lower_cutoff": {"over_the_form_given_at_+1_eV": 0.07, "film's_furthest_atom_from_its_first_place_Å": 1.34}}], "level_(+1/−1)_from_the_conduction_edge_eV": {"r²SCAN": 0.64, "HSE06": 0.44, "DD-PBE0": 0.02, "HISS": 0.15}, "that_level_with_each_form_at_−1_eV": {"searched as H⁻ on metal": {"r²SCAN": 0.93, "HSE06": 0.75, "DD-PBE0": 0.32, "HISS": 0.41}, "searched as a hydroxyl beside two trapped electrons": {"r²SCAN": 0.64, "HSE06": 0.44, "DD-PBE0": 0.02, "HISS": 0.15}}, "stable_charge_at_the_conduction_edge,_before_any_hop": {"r²SCAN": "+1", "HSE06": "+1", "DD-PBE0": "+1", "HISS": "+1"}, "those_methods_agree_on_it": true, "notes": ["At charge +1, relaxing in HSE06 led to another structure, with a move of 0.9 Å, so that has no value.", "In the second form at −1, the film doesn't go back once the defect is undone, but in r²SCAN stays 0.33 eV over where it began."], "note_on_the_runs": "A run of rough relaxations has up to four, with the time of all and the steps of the longest.", "run_times": ["rough r²SCAN relaxations of a search, in our DFT code, 31 runs (180 to 181 atoms): 70 to 391 s each on 8 vCPUs (AMD EPYC, Intel Xeon).", "relaxations with a learned potential, and not DFT, 2 runs (181 atoms): 6 s each on one shared H100.", "r²SCAN relaxation and single point, in our DFT code, 5 runs (180 to 181 atoms): 163 to 246 s each on 8 vCPUs (AMD EPYC).", "single points in HSE06, DD-PBE0, HISS, with the search for lower states, in our DFT code, 3 runs (180 to 181 atoms): 38 to 45 s each on one H200.", "HSE06 relaxation and single point, in our DFT code, 3 runs (180 to 181 atoms): 19 to 26 s each on one H200.", "r²SCAN force constants by finite differences, in our DFT code, 3 runs (181 atoms): 170 to 368 s each on 8 vCPUs (AMD EPYC).", "the molecule H₂ in each method, in our DFT code (2 atoms): 43 s on one H200.", "rough r²SCAN relaxations of a search, in our DFT code, 27 runs (180 to 181 atoms): 81 to 3,353 s each on 4 vCPUs (AMD EPYC, Intel Xeon).", "single points in HSE06, DD-PBE0, HISS, with the search for lower states, in our DFT code (181 atoms): 62 s on one H100.", "HSE06 relaxation and single point, in our DFT code (181 atoms): 27 s on one H100.", "single points in r²SCAN, HSE06, DD-PBE0, HISS, with the search for lower states, in our DFT code (180 atoms): 131 s on one H200.", "single points in HSE06, with the search for lower states, in our DFT code (180 atoms): 2,797 s on 32 vCPUs (Intel Xeon)."]}